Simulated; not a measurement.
{"material": "Hf0.5Zr0.5O2 with Al on 6.25% of the cation sites and compensating vacancies on 1.56% of the O sites, as a (001) film at -3% biaxial strain", "series": ["Hf0.5Zr0.5O2 with 2 Al on cation sites and 1 anion vacancy, in a cell of 32 formula units, as a (001) film: the strain changes", "Fluorite oxides with 2 Al on cation sites and 1 anion vacancy, in a cell of 32 formula units, as a (001) film at -3% strain: the host changes", "Hf0.5Zr0.5O2 with 2 X on cation sites and 1 anion vacancy, in a cell of 32 formula units, as a (001) film at -3% strain: the element X changes"], "method": "Plane-wave PAW DFT in our DFT code, with static nuclei, in a neutral periodic cell of 32 formula units, Hf15Zr15Al2O63. Structures were searched with the learned potential PET-MAD, which also proposed the steps, and relaxed on r²SCAN+rVV10's forces at the k-point (¼, ¼, ¼). Values in r²SCAN, PBEsol and LDA are each relaxed again in that functional, on its own lattice, and HSE06's are single points on the r²SCAN+rVV10 structures. Energies, gaps and charges are taken on four k-points that include Γ, after a search for lower electronic states, which also tries spin in the main method, and in the others if the gap is narrow. A gap is between the last filled and the first empty level there, a defect's included. The smooth cutoff is centred at 570 eV, or 510 eV in HSE06. The film is a bulk cell with no surfaces, whose plane is held at this strain from the same composition's stress-free polar phase (positive is tensile). It can stretch and shear out of that plane. The polar phase's long axis is a, its polar and spacer layers alternate along b, and its polar axis is c. Space groups are those of the pure oxides. The starting state was tested for a plateau by relaxing its atoms further, towards 0.001 eV/Å, and then its cell if they moved, and any fall of over 0.5 meV per formula unit was kept. The reversed states and any minimum on a route weren't tested so. The cations are in one fixed quasi-random arrangement. Coordinations are Hoppe's effective ones, with their weighted bond lengths. The dopants' and vacancies' sites aren't searched again in the reversed state, so it can differ in energy. Uniform reversal is a climbing elastic band on which the rows of anions along c are held in step, as is the ions' net shift along a and b. The atoms are otherwise free. A barrier is its top over the starting state. That top wasn't tested for a second unstable direction, so a lower way may lie beside it. The polarisation is half the charge that a reversal moves along c, by Berry phases. Those phases, and the images' and the reversed state's energies, are at (¼, ¼, ¼). The steepest slope is the field along c at which the band's own path would run downhill throughout. Nothing is relaxed in a field, so it only estimates the intrinsic coercive field. Real films switch by nuclei and moving walls, at lower fields. The free path holds no atoms, and its barrier depends on the cell's size. It was searched with PET-MAD, on which its way between the saddles rests. The other methods have only the saddle that is highest in the main one.", "known_errors": ["The checks against measurements give mean differences, for r²SCAN+rVV10 unless another method is named. Our marks were set beforehand. A value's is in brackets, and changes between compositions or stresses have to be within 50% of their size, with 80% going the right way.", "The polarisation by the tetragonal route, against spontaneous ones inferred from Y-doped HfO2 films: 12% off on 3 values (mark 20%). This met our marks.", "That polarisation, against √3 times the remanent one of (111) HfO2 films with Ce, Y or Zr: 2.1 times as large on 5 values (mark 20%); the changes are 46% off; 2 of 2 go the right way. This missed our marks. A remanent value counts only the part of a film that is polar and switches.", "The steepest slope of a uniform reversal's energy against its polarisation, on the route where it's least, against the coercive fields along c of (111) HfO2 films with Ce, Y or Zr: 7.7 times as large on 5 values (mark 50%). This missed our marks. Films switch by nuclei and moving walls.", "Barriers have no measured values. Other dopants weren't checked, nor the effects of vacancies or strain.", "VASP's r²SCAN+rVV10 differs by 4% on 22 barriers (of 74 meV per formula unit on average).", "In undoped crystals, on 24 barriers (of 106 meV per formula unit on average), the differences from the RPA are 5% for r²SCAN+rVV10, 7% for r²SCAN, 5% for PBEsol, 9% for LDA and 12% for HSE06.", "The free path is searched twice, the second time harder, and the lower sound one is kept. ", "Our DFT code warns that the Berry phases' mesh is coarse, but 2×2×4 k-points changed 15 polarisations by 0.3% at most.", "Another quasi-random arrangement of the dopants changed 48 uniform barriers by 11% on average, and 37 meV per formula unit at most."], "starting_state": {"r²SCAN+rVV10": {"a_b_c_A": [5.083, 4.868, 5.148], "angles_deg": [90.3, 90.5, 90.0], "volume_per_cation_site_A3": 31.85, "by_element": {"Al": {"coordination": 5.3, "bond_A": 1.908, "bader_charge_e": 2.6}, "Hf": {"coordination": 6.7, "bond_A": 2.108, "bader_charge_e": 2.72}, "Zr": {"coordination": 6.6, "bond_A": 2.115, "bader_charge_e": 2.68}, "O": {"coordination": 3.3, "bond_A": 2.095, "bader_charge_e": -1.37}}, "mean_anion_shifts_from_fluorite_A": {"tetragonal_along_a": 0.325, "polar_along_c": 0.262, "antipolar_along_c": 0.268}, "mean_stress_in_the_plane_GPa": -14.6}, "gap_eV": {"r²SCAN+rVV10": 4.17, "HSE06": 5.3}}, "uniform_reversal": {"by the tetragonal structure": {"motion": "The threefold oxygens go back through their fluorite sites, and the same layers end polar.", "barrier_meV_per_formula_unit": {"r²SCAN+rVV10": 74.5, "r²SCAN": 72.7, "PBEsol": 67.1, "LDA": 66.3, "HSE06": 69.0}, "polarisation_uC_per_cm2": {"r²SCAN+rVV10": 54.4, "r²SCAN": 53.2, "PBEsol": 54.9, "LDA": 55.5}, "steepest_slope_as_a_field_there_and_back_MV_per_cm": {"r²SCAN+rVV10": [11.7, 10.7], "r²SCAN": [11.5, 9.7], "PBEsol": [10.7, 9.5], "LDA": [9.8, 8.7]}, "reversed_state's_energy_meV_per_formula_unit": {"r²SCAN+rVV10": 42.5, "r²SCAN": 41.6, "PBEsol": 39.8, "LDA": 43.8}, "r²SCAN+rVV10": {"band": "It began as a straight one by the undistorted tetragonal structure, since a band by way of the relaxed tetragonal minimum was higher.", "anions'_mean_travel_against_the_cations_A": 0.528, "effective_charge_of_an_anion_over_that_travel_e": -2.08, "images": {"charge_switched_uC_per_cm2": [0.0, 6.9, 14.2, 22.5, 32.5, 44.0, 55.4, 70.8, 84.1, 91.4, 97.9, 103.2, 108.7], "energy_meV_per_formula_unit": [0.0, 24.1, 38.1, 40.4, 35.2, 40.6, 63.0, 74.7, 70.3, 60.5, 49.1, 42.5], "largest_force_left_eV_per_A": 0.04}}, "top": {"r²SCAN+rVV10": {"a_b_c_A": [5.083, 4.868, 5.149], "angles_deg": [89.6, 89.7, 90.0], "volume_per_cation_site_A3": 31.85, "by_element": {"Al": {"coordination": 5.6, "bond_A": 1.944, "bader_charge_e": 2.6}, "Hf": {"coordination": 6.6, "bond_A": 2.103, "bader_charge_e": 2.73}, "Zr": {"coordination": 6.4, "bond_A": 2.108, "bader_charge_e": 2.68}, "O": {"coordination": 3.3, "bond_A": 2.094, "bader_charge_e": -1.37}}, "mean_anion_shifts_from_fluorite_A": {"tetragonal_along_a": 0.283, "polar_along_c": -0.141, "antipolar_along_c": -0.137}, "mean_stress_in_the_plane_GPa": -15.9}, "gap_eV": {"r²SCAN+rVV10": 4.14, "HSE06": 5.27}}}, "with the layers changing roles": {"motion": "The spacer layers turn polar as the polar ones turn into spacers. Halfway is the Pbcn structure, or the tetragonal one where the antipolar shift vanishes.", "barrier_meV_per_formula_unit": {"r²SCAN+rVV10": 54.4, "r²SCAN": 52.6, "PBEsol": 51.4, "LDA": 49.5, "HSE06": 49.4}, "polarisation_uC_per_cm2": {"r²SCAN+rVV10": 52.7, "r²SCAN": 51.4, "PBEsol": 53.4, "LDA": 54.1}, "steepest_slope_as_a_field_there_and_back_MV_per_cm": {"r²SCAN+rVV10": [9.8, 6.0], "r²SCAN": [9.6, 5.6], "PBEsol": [9.4, 5.5], "LDA": [8.7, 5.1]}, "reversed_state's_energy_meV_per_formula_unit": {"r²SCAN+rVV10": 36.5, "r²SCAN": 34.8, "PBEsol": 35.4, "LDA": 38.6}, "antipolar_shift_near_halfway_A": {"r²SCAN+rVV10": 0.02, "r²SCAN": 0.02, "PBEsol": 0.02, "LDA": 0.02}, "r²SCAN+rVV10": {"anions'_mean_travel_against_the_cations_A": 0.514, "effective_charge_of_an_anion_over_that_travel_e": -2.07, "images": {"charge_switched_uC_per_cm2": [0.0, 12.8, 17.8, 24.6, 33.6, 43.1, 53.9, 64.6, 74.7, 82.6, 95.3, 105.4], "energy_meV_per_formula_unit": [0.0, 6.0, 16.3, 25.8, 34.7, 36.0, 30.7, 28.0, 38.0, 50.4, 54.5, 45.3, 36.5], "largest_force_left_eV_per_A": 0.04}}, "top": {"r²SCAN+rVV10": {"a_b_c_A": [5.083, 4.868, 5.15], "angles_deg": [89.9, 88.9, 90.0], "volume_per_cation_site_A3": 31.85, "by_element": {"Al": {"coordination": 4.9, "bond_A": 1.88, "bader_charge_e": 2.6}, "Hf": {"coordination": 6.5, "bond_A": 2.101, "bader_charge_e": 2.73}, "Zr": {"coordination": 6.5, "bond_A": 2.112, "bader_charge_e": 2.68}, "O": {"coordination": 3.2, "bond_A": 2.089, "bader_charge_e": -1.37}}, "mean_anion_shifts_from_fluorite_A": {"tetragonal_along_a": 0.288, "polar_along_c": -0.133, "antipolar_along_c": 0.131}, "mean_stress_in_the_plane_GPa": -15.9}, "gap_eV": {"r²SCAN+rVV10": 4.01, "HSE06": 5.13}}}, "across the cation planes": {"motion": "The threefold oxygens go on through a plane of cations, by the Pbcm structure. That moves charge the opposite way to the other two routes.", "barrier_meV_per_formula_unit": {"r²SCAN+rVV10": 101.6, "r²SCAN": 111.9, "PBEsol": 101.2, "LDA": 100.1, "HSE06": 122.4}, "polarisation_uC_per_cm2": {"r²SCAN+rVV10": 70.4, "r²SCAN": 70.8, "PBEsol": 70.0, "LDA": 71.7}, "steepest_slope_as_a_field_there_and_back_MV_per_cm": {"r²SCAN": [16.3, 12.0], "PBEsol": [15.3, 11.8], "LDA": [15.8, 12.8]}, "reversed_state's_energy_meV_per_formula_unit": {"r²SCAN+rVV10": 15.4, "r²SCAN": 14.9, "PBEsol": 13.6, "LDA": 14.9}, "r²SCAN+rVV10": {"anions'_mean_travel_against_the_cations_A": 0.732, "effective_charge_of_an_anion_over_that_travel_e": -1.94, "images": {"charge_switched_uC_per_cm2": [0.0, 7.6, 18.2, 31.2, 47.7, 64.7, 81.6, 101.5, 119.1, 132.6, 140.8], "energy_meV_per_formula_unit": [0.0, 9.1, 40.8, 66.6, 89.3, 97.1, 101.5, 86.5, 53.9, 24.9, 15.4], "largest_force_left_eV_per_A": 0.04}}, "top": {"r²SCAN+rVV10": {"a_b_c_A": [5.083, 4.868, 5.14], "angles_deg": [89.7, 89.8, 90.0], "volume_per_cation_site_A3": 31.79, "by_element": {"Al": {"coordination": 5.2, "bond_A": 1.905, "bader_charge_e": 2.59}, "Hf": {"coordination": 6.3, "bond_A": 2.105, "bader_charge_e": 2.71}, "Zr": {"coordination": 6.2, "bond_A": 2.112, "bader_charge_e": 2.67}, "O": {"coordination": 3.1, "bond_A": 2.081, "bader_charge_e": -1.36}}, "mean_anion_shifts_from_fluorite_A": {"tetragonal_along_a": 0.377, "polar_along_c": 0.684, "antipolar_along_c": 0.678}, "mean_stress_in_the_plane_GPa": -8.7}, "gap_eV": {"r²SCAN+rVV10": 3.77, "HSE06": 4.91}}}}, "easiest_uniform_route": {"r²SCAN+rVV10": "with the layers changing roles", "r²SCAN": "with the layers changing roles", "PBEsol": "with the layers changing roles", "LDA": "with the layers changing roles", "HSE06": "with the layers changing roles"}, "lowest_free_path_found": {"search": "PET-MAD relaxed 14 paths, towards 3 reversed states. The one that was kept, by its r²SCAN+rVV10 top, began as the route across the cation planes, taken by single rows of oxygen. It has 8 high summits in PET-MAD, of which r²SCAN+rVV10 refined 1.", "barrier_meV_per_formula_unit": {"r²SCAN+rVV10": 30.8, "r²SCAN": 31.9, "PBEsol": 29.7, "LDA": 31.7, "HSE06": 34.6}, "PET-MAD": {"deepest_well_on_the_way_under_both_polar_states_meV_per_formula_unit": 23}, "r²SCAN+rVV10": {"barrier_eV_per_cell": 0.99, "barrier_over_the_lowest_uniform_one": 0.57, "rows_of_oxygen_at_the_top": {"under a fifth of the way": 0, "on their way": 1, "over four fifths of the way": 7}}, "top": {"r²SCAN+rVV10": {"a_b_c_A": [5.083, 4.868, 5.157], "angles_deg": [90.5, 90.4, 90.0], "volume_per_cation_site_A3": 31.9, "by_element": {"Al": {"coordination": 4.8, "bond_A": 1.888, "bader_charge_e": 2.6}, "Hf": {"coordination": 6.6, "bond_A": 2.105, "bader_charge_e": 2.72}, "Zr": {"coordination": 6.6, "bond_A": 2.115, "bader_charge_e": 2.67}, "O": {"coordination": 3.3, "bond_A": 2.09, "bader_charge_e": -1.37}}, "mean_anion_shifts_from_fluorite_A": {"tetragonal_along_a": 0.297, "polar_along_c": 0.927, "antipolar_along_c": 0.912}, "mean_stress_in_the_plane_GPa": -13.5}, "gap_eV": {"r²SCAN+rVV10": 4.02, "HSE06": 5.17}}}, "changes": {"from": "Hf0.5Zr0.5O2 with Al on 6.25% of the cation sites and compensating vacancies on 1.56% of the O sites, as a (001) film at 0% biaxial strain", "the barrier to uniform reversal by the tetragonal structure, in meV per formula unit": {"r²SCAN+rVV10": 25.4, "r²SCAN": 28.2, "PBEsol": 21.8, "LDA": 16.2, "HSE06": 24.8, "methods_agree_on_the_sign": "yes"}, "the barrier to uniform reversal with the layers changing roles, in meV per formula unit": "Not compared, as the two cases' bands pass by different structures halfway.", "the barrier to uniform reversal across the cation planes, in meV per formula unit": {"r²SCAN+rVV10": -44.5, "r²SCAN": -48.9, "PBEsol": -43.7, "LDA": -39.7, "HSE06": -53.1, "methods_agree_on_the_sign": "yes"}, "the barrier on the lowest free path found, in meV per formula unit": {"methods_agree_on_the_sign": "yes among these, but there is no value in LDA", "note": "In the other case the free path's top may not be its true saddle. Its record lists a further doubt on this. The two paths lead to different reversed states, by different routes, which the methods can rank differently."}, "the polarisation that reverses by the tetragonal structure, in μC/cm²": {"r²SCAN+rVV10": 11.1, "r²SCAN": 12.2, "PBEsol": 10.1, "LDA": 8.2, "methods_agree_on_the_sign": "yes"}, "the polarisation that reverses across the cation planes, in μC/cm²": {"r²SCAN+rVV10": -2.2, "r²SCAN": -3.3, "PBEsol": -1.4, "LDA": 0.7, "methods_agree_on_the_sign": "no"}}, "r²SCAN+rVV10_structure_at_the_top_with_the_layers_changing_roles": {"cell_A": [[10.166, 0.0, 0.0], [0.0, 9.737, 0.0], [0.191, 0.02, 10.298]], "fractional_positions": {"Al": "0.9967 0.9990 0.0163; 0.2183 0.5067 0.2750", "Hf": "0.0118 0.9906 0.5293; 0.9918 0.2443 0.7828; 0.0148 0.4870 0.5248; 0.9981 0.7573 0.2661; 0.2639 0.2647 0.5235; 0.2593 0.7416 0.5098; 0.4934 0.2572 0.2816; 0.4873 0.2596 0.7872; 0.5123 0.4952 0.0338; 0.5168 0.4899 0.5307; 0.4885 0.7435 0.2739; 0.7356 0.9948 0.7759; 0.7608 0.2506 0.0309; 0.7654 0.2521 0.5286; 0.7605 0.7610 0.0317", "Zr": "0.9989 0.2453 0.2636; 0.0055 0.5023 0.0247; 0.9802 0.7501 0.7676; 0.2417 0.0072 0.2713; 0.2576 0.0167 0.7553; 0.2604 0.2746 0.0415; 0.2424 0.4982 0.7742; 0.2555 0.7523 0.0272; 0.5037 0.9931 0.0304; 0.5060 0.9915 0.5238; 0.4850 0.7532 0.7754; 0.7420 0.9947 0.2789; 0.7491 0.4961 0.2770; 0.7405 0.4905 0.7786; 0.7585 0.7532 0.5226", "O": "0.1560 0.1350 0.1410; 0.0832 0.1050 0.3755; 0.1644 0.1071 0.6082; 0.0824 0.0738 0.8714; 0.1092 0.3879 0.1548; 0.1571 0.3720 0.3957; 0.1124 0.3566 0.6525; 0.1368 0.3679 0.9014; 0.1593 0.6266 0.1476; 0.0859 0.6100 0.3781; 0.1593 0.6061 0.6256; 0.0957 0.6436 0.8928; 0.0993 0.8800 0.1048; 0.1447 0.8612 0.3867; 0.1119 0.8649 0.6608; 0.4095 0.1498 0.1282; 0.3411 0.1323 0.3846; 0.4084 0.1323 0.6422; 0.3256 0.1588 0.8789; 0.3548 0.4068 0.1685; 0.4076 0.3706 0.4167; 0.3632 0.3834 0.6566; 0.3898 0.3968 0.9068; 0.4161 0.6564 0.1081; 0.3323 0.6215 0.3630; 0.4103 0.6360 0.6230; 0.3319 0.6468 0.8711; 0.3537 0.8908 0.1456; 0.3928 0.8739 0.3938; 0.3565 0.8783 0.6362; 0.3714 0.8937 0.8922; 0.6595 0.1031 0.1243; 0.5863 0.1078 0.3764; 0.6661 0.0995 0.6201; 0.5760 0.0990 0.8710; 0.6111 0.3603 0.1519; 0.6521 0.3622 0.4017; 0.6123 0.3543 0.6530; 0.6389 0.3561 0.9046; 0.6624 0.6058 0.1236; 0.5881 0.6046 0.3757; 0.6673 0.6004 0.6226; 0.5791 0.5983 0.8669; 0.6057 0.8603 0.1493; 0.6402 0.8606 0.3985; 0.6070 0.8594 0.6487; 0.6369 0.8575 0.9004; 0.9155 0.1298 0.1110; 0.8375 0.1434 0.3722; 0.9160 0.1352 0.6297; 0.8277 0.1448 0.8696; 0.8614 0.3777 0.1496; 0.9008 0.3837 0.3989; 0.8647 0.3788 0.6535; 0.8925 0.3839 0.9019; 0.9065 0.6375 0.1293; 0.8402 0.6470 0.3690; 0.9107 0.6345 0.6239; 0.8353 0.6379 0.8803; 0.8567 0.8792 0.1580; 0.8961 0.8858 0.4020; 0.8567 0.8813 0.6519; 0.8989 0.8876 0.9089"}}, "run_times": ["tighter r²SCAN+rVV10 relaxations of the phases in our DFT code, 6 runs (95 atoms): 50 to 149 s each on 8 vCPUs (AMD EPYC, Intel Xeon).", "one route's r²SCAN+rVV10 relaxations and elastic bands in our DFT code, with starts and steps from PET-MAD, 4 runs (95 atoms): 622 to 1,901 s each on 8 vCPUs (AMD EPYC, Intel Xeon).", "a search for paths with PET-MAD, and its r²SCAN+rVV10 saddles in our DFT code, 2 runs (95 atoms): 2,495 to 2,587 s each on 16 vCPUs (Intel Xeon).", "r²SCAN+rVV10 single points in our DFT code, with a search for lower electronic states and Bader charges (95 atoms): 2,877 s on 8 vCPUs (Intel Xeon).", "the phases, bands and saddle relaxed again in r²SCAN, in our DFT code, with steps from PET-MAD (95 atoms): 1,501 s on 8 vCPUs (AMD EPYC).", "tighter r²SCAN relaxations of the phases in our DFT code (95 atoms): 451 s on 8 vCPUs (Intel Xeon).", "r²SCAN single points in our DFT code, with a search for lower electronic states (95 atoms): 1,073 s on 8 vCPUs (AMD EPYC).", "the phases, bands and saddle relaxed again in PBEsol, in our DFT code, with steps from PET-MAD (95 atoms): 1,001 s on 8 vCPUs (AMD EPYC).", "tighter PBEsol relaxations of the phases in our DFT code (95 atoms): 419 s on 8 vCPUs (Intel Xeon).", "PBEsol single points in our DFT code, with a search for lower electronic states (95 atoms): 335 s on 8 vCPUs (Intel Xeon).", "the phases, bands and saddle relaxed again in LDA, in our DFT code, with steps from PET-MAD (95 atoms): 3,939 s on 8 vCPUs (Intel Xeon).", "tighter LDA relaxations of the phases in our DFT code (95 atoms): 903 s on 8 vCPUs (Intel Xeon).", "LDA single points in our DFT code, with a search for lower electronic states (95 atoms): 562 s on 8 vCPUs (Intel Xeon).", "HSE06 single points in our DFT code, with a search for lower electronic states (95 atoms): 3,105 s on 16 vCPUs (AMD EPYC).", "r²SCAN+rVV10 single points in our DFT code, with a search for lower electronic states and Berry phases (95 atoms): 2,016 s on 8 vCPUs (AMD EPYC).", "r²SCAN single points in our DFT code, with a search for lower electronic states and Berry phases (95 atoms): 4,841 s on 8 vCPUs (Intel Xeon).", "PBEsol single points in our DFT code, with a search for lower electronic states and Berry phases (95 atoms): 571 s on 8 vCPUs (AMD EPYC).", "LDA single points in our DFT code, with a search for lower electronic states and Berry phases (95 atoms): 535 s on 8 vCPUs (AMD EPYC)."]}